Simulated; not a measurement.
{"material": "amorphous HfO₂", "defect": "Cd in place of Hf", "method": "These results are calculated by density functional theory, in the hybrid HSE06 unless a key names another functional. The film is modelled by 6 periodic cells, with no surface, which were chosen from 12 for a low energy and a wide gap. First the learned potential PET-MAD-S 1.6 quenched them from the melt at about 70 K/ps, with springs to keep hot anions from pairing. r²SCAN then aged each by keeping whichever of over 100 local disturbances lowered it, and r²SCAN+rVV10 relaxed it to zero stress. Plain r²SCAN then relaxed its atoms once more. Each site is a random Hf atom of a cell. The film only relaxes about the defect, and isn't melted or annealed with it, so an impurity that was there during growth may be bonded otherwise. Our plane-wave PAW DFT code relaxed each charge at fixed volume and spin, first in r²SCAN (500 eV) from distorted starts and from the neighbouring charges' structures, and then in HSE06 (450 eV) from the best of those, at Γ. Spin–orbit coupling and zero-point motion are left out. Charged cells have Kumagai and Oba's correction, and vertical levels that of Gake et al., both in our own code, with the film's dielectric constants from perturbation theory in r²SCAN, at Γ in one to three of its cells.", "known_error": "In our tests, mostly on vacancies, H and main-group guests in oxides and nitrides, a site's thermodynamic level in HSE06 moved by 0.05 eV in VASP at the same structures (root mean square), by 0.2 in a cell four times as large, and by 0.2 with 60% more starts, which moved a mean of six sites by 0.1. Most hardly moved, and a few by 1 eV or more. Those starts moved HSE06's vertical levels by 0.4 eV, and formation energies in both HSE06 and r²SCAN by 0.2, apart from two sites in Si₃N₄. Where we compared them, HSE06's gaps of such cells lay from about 1.5 eV under measured ones (SiO₂ and AlN) to about 1 over (Nb₂O₅), so whether a level near an edge is in a real film's gap isn't settled.", "check_against_measurements": "In HSE06, eleven vertical levels in amorphous oxides were 0.9 eV from measured absorption, photoemission and detrapping energies (root mean square), which misses our bar of 0.6, though an absorption also has the attraction that these leave out. The error in a change was 1.2 eV, against 2.1 for predicting none. HSE06's thermodynamic levels in two silicate glasses failed against redox potentials in melts: under 80% of pairs were in order, and changes were worse than predicting none. A melt compensates each charge and these cells don't, and the errors follow the defect's charge, by about 1 eV for each unit.", "definitions": "A level is the Fermi level at which two relaxed charges are equal in energy, whatever barrier lies between them. A vertical level keeps the atoms of its first charge, and has no attraction between electron and hole. Each method's edges are its own highest filled and lowest empty levels of the same cell with nothing added. They can be tail states, and they and the film's own traps can lie on the miscoordinated atoms that a fast quench leaves. U is the level at which a charge gains an electron less that at which it loses one. It is given only at sites where every carrier is on or beside the defect, and the spin on the Cd changes in both steps with no bond between anions made or broken, so its mean needn't be the difference of the mean levels. A carrier counts as spread if under about half of it lies in a sphere of 15 atoms' volume. So small a cell can't hold a shallow, hydrogen-like state. A state with no unpaired electron is spin-restricted. Each method has its own state of each charge, which is the lowest that it found, except that one with a spread carrier has to be 0.7 eV lower to count, and one with a carrier trapped elsewhere 0.5 eV. Charges that weren't tried can be lower, as the film itself can trap further carriers. A bond is any contact within 0.45 Å of the covalent radii's sum that no third atom bridges at over 80°. Formation energies have the Fermi level at the method's own valence edge, and exchange atoms with hcp Cd and hcp Hf. They leave out what the glass itself gained, where undoing the defect shows a gain. If the Cd held all the change, its formal valence would be the charge plus 4. An atom's spin or share is that in its Voronoi cell.", "charges_tried": ["0", "−1", "−2"], "site": "6 of 6", "place_angstrom": [2.04, 3.28, 3.38], "bonds_of_the_Hf_that_was_there_in_r2scan": "O at 2.02, O at 2.04, O at 2.14, O at 2.19, O at 2.21, O at 2.21, O at 2.35, O at 2.75 Å", "the_host_cells_atoms_by_number_of_bonds_in_r2scan": {"Hf": {"5": 1, "6": 12, "7": 19, "8": 4}, "O": {"2": 3, "3": 42, "4": 25, "5": 2}}, "structure_before_relaxing_made_from_the_r2scan_host": {"lattice_angstrom": [[11.318, 0.218, -0.187], [0.216, 10.967, -0.018], [-0.187, -0.018, 10.689]], "positions_angstrom": {"Hf1": [10.1, 7.27, 6.88], "Hf2": [10.08, 7.34, -0.16], "Hf3": [4.22, 4.71, 1.27], "Hf4": [3.18, 8.56, 7.41], "Hf5": [4.3, 5.72, 5.97], "Hf6": [0.74, 1.91, 9.26], "Hf7": [3.31, 7.65, 10.53], "Hf8": [9.92, 6.94, 3.65], "Hf9": [4.31, 1.42, 3.61], "Hf10": [8.03, 4.73, 6.18], "Hf11": [7.99, 10.23, 10.1], "Hf12": [1.18, 5.61, 9.34], "Hf13": [7.8, 1.91, 4.42], "Hf14": [5.63, 3.45, 8.88], "Hf15": [8.94, 9.8, 5.06], "Hf16": [10.22, 3.78, 3.94], "Hf17": [-0.33, 9.79, 8.67], "Hf18": [8.78, 4.35, 9.51], "Hf19": [6.71, 10.39, 2.45], "Hf20": [6.57, 7.14, 8.35], "Hf21": [1.45, 6.5, 2.17], "Hf22": [1.15, 5.49, 5.66], "Hf23": [7.9, 4.55, 2.11], "Hf24": [3.75, 8.6, 3.21], "Hf25": [6.62, 7.55, 4.53], "Hf26": [10.22, 2.08, 1.03], "Hf27": [1.9, 0.21, 1.03], "Hf28": [3.78, 1.9, 6.77], "Hf29": [4.54, -0.04, 9.56], "Hf30": [0.54, 1.5, 5.99], "Hf31": [6.94, 7.34, 1.05], "Hf32": [6.18, 10.42, 6.59], "Hf33": [1.08, 9.06, 5.13], "Hf34": [10.05, 9.96, 1.89], "Hf35": [8.76, 1.84, 7.6], "O36": [9.69, 5.17, 2.56], "O37": [3.11, 9.21, 5.15], "O38": [9.78, 5.43, 5.28], "O39": [1.72, 8.12, 3.36], "O40": [7.88, 0.41, 6.14], "O41": [3.01, 9.28, 1.21], "O42": [3.91, 9.16, 9.28], "O43": [-0.02, 0.03, 1.91], "O44": [1.46, 3.71, 9.03], "O45": [4.67, 6.93, 7.61], "O46": [5.22, 1.12, 5.49], "O47": [6.82, 5.11, 8.75], "O48": [8.09, 9.11, 1.48], "O49": [5.84, 8.35, 2.53], "O50": [0.67, 3.43, 5.29], "O51": [7.43, 2.56, 8.99], "O52": [6.85, 9.63, 4.55], "O53": [2.89, 4.73, 4.82], "O54": [10.83, 1.2, 7.48], "O55": [6.56, 8.44, 6.69], "O56": [8.64, 3.49, 0.59], "O57": [6.64, 10.46, 8.54], "O58": [4.18, 3.32, 2.84], "O59": [8.41, 6.46, 7.53], "O60": [6.31, 1.42, 3.07], "O61": [10.65, 7.96, 8.67], "O62": [4.65, 7.15, 4.48], "O63": [10.56, 7.67, 1.81], "O64": [8.84, 0.55, 0.82], "O65": [4.28, 10.51, 7.26], "O66": [7.81, 4.04, 4.18], "O67": [8.43, 6.07, 0.42], "O68": [6.09, 5.48, 1.71], "O69": [6.28, 10.68, 0.41], "O70": [13.85, 1.58, 2.38], "O71": [8.97, 2.56, 2.78], "O72": [8.68, 7.77, 5.19], "O73": [9.27, 3.87, 7.57], "O74": [4.69, 10.48, 3.01], "O75": [0.48, 5.53, 3.71], "O76": [0.31, 5.68, 7.47], "O77": [3.1, 5.57, 10.33], "O78": [8.67, 10.98, 3.39], "O79": [-0.68, 5.29, -0.74], "O80": [1.95, 1.55, 7.47], "O81": [4.43, 3.86, 7.11], "O82": [10.03, 2.55, 9.59], "O83": [2.17, 4.61, 1.87], "O84": [4.95, 3.51, 10.67], "O85": [4.87, 1.65, 8.45], "O86": [10.4, 9.15, 3.78], "O87": [9.76, 2.22, 5.3], "O88": [2.78, 1.97, 4.98], "O89": [3.51, 6.84, 1.9], "O90": [2.57, 6.8, 6.28], "O91": [0.65, 10.94, 4.84], "O92": [10.21, 9.42, -0.15], "O93": [1.0, 6.91, 0.3], "O94": [5.38, 7.29, 10.3], "O95": [8.98, 0.03, 8.69], "O96": [7.32, 2.83, 6.29], "O97": [11.37, 7.46, 5.24], "O98": [12.01, 2.19, 11.05], "O99": [2.2, 7.41, 8.86], "O100": [10.13, 9.39, 6.61], "O101": [0.15, 2.76, 2.81], "O102": [7.8, 8.15, 9.74], "O103": [3.03, 0.9, 10.38], "O104": [7.86, 6.76, 3.06], "O105": [1.33, 9.34, 7.2], "O106": [0.72, -0.22, 9.83], "O107": [6.39, 5.84, 5.77], "Cd108": [2.04, 3.28, 3.38]}}, "gap_in_hse06_ev": 5.61, "gap_in_r2scan_ev": 4.49, "levels": [{"charges": "0/−1", "above_valence_edge_in_hse06_ev": 2.15, "below_conduction_edge_in_hse06_ev": 3.46, "above_valence_edge_in_r2scan_ev": 1.08, "notes_on_hse06": ["Here the spin changes on the atoms beside the Cd, and hardly on the Cd itself."]}, {"charges": "−1/−2", "above_valence_edge_in_hse06_ev": 1.23, "below_conduction_edge_in_hse06_ev": 4.38, "above_valence_edge_in_r2scan_ev": 0.61, "notes_on_hse06": ["Here the spin changes on the atoms beside the Cd, and hardly on the Cd itself."]}, {"charges": "0/−2", "above_valence_edge_in_hse06_ev": 1.69, "below_conduction_edge_in_hse06_ev": 3.92, "above_valence_edge_in_r2scan_ev": 0.85}], "vertical_levels": [{"from_charge": "−1", "to_charge": "−2", "above_valence_edge_in_hse06_ev": 3.24, "below_conduction_edge_in_hse06_ev": 2.37}, {"from_charge": "−2", "to_charge": "−1", "above_valence_edge_in_hse06_ev": 0.22, "below_conduction_edge_in_hse06_ev": 5.39}], "gained_by_the_glass_itself_in_hse06_ev": 0.12, "gained_by_the_glass_itself_in_r2scan_ev": 0.16, "states_in_hse06": [{"charge": "0", "unpaired_electrons": 0, "carriers": "on or beside the defect", "lowest_of_the_charges_tried_at_fermi_levels": "below 1.69 eV", "formation_energy_in_r2scan_ev": 9.44, "bonds_of_the_added_Cd": "O at 2.07, O at 2.19, O at 2.23, O at 2.27, O at 2.34 Å", "new_bonds_between_anions": ["O77–O83 at 1.45 Å"], "other_minima": [{"uncorrected_energy_over_this_in_hse06_ev": 0.93, "unpaired_electrons": 2, "carriers": "some trapped elsewhere in the film"}], "unpaired_electrons_tried_in_either_method": [0, 2], "starts": {"HSE06": 3, "r²SCAN": 22}, "largest_force_ev_per_angstrom": 0.022, "relaxed_positions_of_atoms_that_moved_over_0.15_angstrom": {"Hf2": [10.24, 7.34, -0.09], "Hf3": [4.49, 4.85, 1.43], "Hf5": [4.4, 5.77, 6.15], "Hf6": [0.88, 1.81, 9.24], "Hf7": [3.18, 7.66, 10.67], "Hf9": [4.11, 1.51, 3.68], "Hf11": [7.83, 10.29, 10.08], "Hf14": [5.78, 3.38, 8.99], "Hf18": [8.89, 4.31, 9.37], "Hf19": [6.56, 10.46, 2.47], "Hf20": [6.72, 7.11, 8.17], "Hf21": [1.4, 6.67, 2.25], "Hf22": [1.29, 5.3, 5.66], "Hf23": [8.1, 4.62, 2.1], "Hf24": [3.75, 8.62, 3.36], "Hf27": [1.79, 0.05, 0.97], "Hf28": [3.68, 2.45, 6.69], "Hf29": [4.4, 0.0, 9.44], "Hf30": [0.7, 1.46, 5.91], "Hf32": [6.11, 10.55, 6.58], "Hf34": [9.88, 9.99, 1.88], "O36": [9.88, 5.22, 2.64], "O37": [3.08, 9.14, 5.29], "O39": [1.69, 8.27, 3.39], "O42": [3.78, 9.12, 9.45], "O45": [4.78, 7.02, 7.69], "O46": [5.05, 1.31, 5.65], "O47": [6.97, 5.08, 8.84], "O48": [7.93, 9.22, 1.45], "O50": [0.48, 3.42, 5.53], "O53": [3.06, 4.28, 5.69], "O55": [6.7, 8.58, 6.73], "O56": [8.79, 3.62, 0.52], "O57": [6.57, 10.76, 8.52], "O58": [4.08, 3.47, 2.83], "O59": [8.58, 6.4, 7.58], "O60": [6.16, 1.45, 3.17], "O65": [4.32, 10.25, 7.38], "O67": [8.53, 6.29, 0.5], "O68": [6.28, 5.49, 1.96], "O69": [6.11, 10.78, 0.39], "O70": [14.05, 1.28, 2.16], "O71": [8.82, 2.65, 2.7], "O73": [9.38, 3.82, 7.47], "O74": [4.67, 10.47, 3.31], "O75": [0.98, 5.33, 3.64], "O77": [2.79, 5.32, 10.7], "O81": [4.82, 4.12, 7.37], "O83": [2.1, 4.89, 1.07], "O84": [5.08, 3.67, 10.78], "O85": [4.64, 1.8, 8.42], "O88": [2.61, 1.76, 5.01], "O89": [3.44, 6.81, 2.09], "O92": [9.93, 9.33, -0.13], "O93": [1.09, 7.09, 0.26], "O94": [5.02, 6.89, 10.76], "O97": [11.44, 7.36, 5.13], "O99": [2.4, 7.08, 8.88], "O100": [10.27, 9.37, 6.47], "O101": [-0.06, 2.56, 2.81], "O102": [7.22, 8.25, 9.74], "O103": [2.76, 0.86, 10.15], "O104": [7.92, 6.93, 3.07], "O105": [1.34, 9.23, 7.32], "O106": [0.55, -0.3, 9.87], "O107": [6.52, 5.99, 5.94], "Cd108": [1.89, 3.09, 2.36]}}, {"charge": "−1", "unpaired_electrons": 1, "carriers": "on or beside the defect", "formation_energy_in_r2scan_ev": 10.52, "correction_included_in_hse06_ev": 0.15, "bonds_of_the_added_Cd": "O at 2.07, O at 2.08, O at 2.19, O at 2.38, O at 2.49 Å", "atoms_with_most_spin": [{"atom": "O98", "spin": 0.52, "from_the_added_atom_angstrom": 2.5, "bonds": "Hf at 2.12, Hf at 2.18, Hf at 2.38, Cd at 2.49 Å"}, {"atom": "O82", "spin": 0.42, "from_the_added_atom_angstrom": 4.3, "bonds": "Hf at 2.15, Hf at 2.25, Hf at 2.28, Hf at 2.81 Å"}], "other_minima": [{"uncorrected_energy_over_this_in_hse06_ev": -0.09, "unpaired_electrons": 1, "carriers": "some trapped elsewhere in the film"}, {"uncorrected_energy_over_this_in_hse06_ev": 0.25, "unpaired_electrons": 1}], "unpaired_electrons_tried_in_either_method": [1], "starts": {"HSE06": 3, "r²SCAN": 11}, "largest_force_ev_per_angstrom": 0.038, "relaxed_positions_of_atoms_that_moved_over_0.15_angstrom": {"Hf5": [4.35, 5.81, 6.15], "Hf6": [1.0, 1.84, 9.24], "Hf9": [4.15, 1.46, 3.55], "Hf10": [8.02, 4.75, 6.36], "Hf13": [7.5, 1.98, 4.56], "Hf14": [5.83, 3.34, 8.92], "Hf16": [10.1, 3.65, 4.12], "Hf22": [1.21, 5.33, 5.72], "Hf26": [10.05, 2.03, 1.18], "Hf27": [1.79, -0.04, 0.94], "Hf28": [3.78, 2.47, 6.59], "Hf29": [4.44, 0.05, 9.43], "Hf30": [0.79, 1.45, 5.94], "O36": [9.71, 5.08, 2.7], "O42": [3.78, 9.25, 9.33], "O45": [4.68, 7.09, 7.67], "O46": [5.22, 1.41, 5.47], "O47": [6.97, 5.06, 8.79], "O50": [0.45, 3.38, 5.54], "O51": [7.64, 2.47, 9.09], "O53": [3.0, 4.32, 5.66], "O54": [10.97, 1.3, 7.49], "O55": [6.66, 8.54, 6.77], "O57": [6.58, 10.62, 8.53], "O65": [4.29, 10.35, 7.26], "O66": [7.63, 4.11, 4.34], "O70": [13.93, 1.26, 2.14], "O71": [8.66, 2.61, 2.88], "O77": [3.21, 5.61, 10.23], "O80": [2.13, 1.68, 7.45], "O81": [4.79, 4.13, 7.34], "O82": [10.26, 2.55, 9.83], "O83": [2.11, 4.73, 1.52], "O85": [4.76, 1.74, 8.26], "O87": [9.47, 2.18, 5.39], "O88": [2.66, 1.73, 4.97], "O91": [0.47, 10.87, 4.89], "O96": [7.24, 2.89, 6.51], "O98": [11.89, 2.28, 11.11], "O101": [-0.17, 2.38, 3.04], "O103": [2.79, 0.95, 10.18], "O107": [6.46, 6.0, 5.98], "Cd108": [1.77, 3.04, 2.68]}}, {"charge": "−2", "unpaired_electrons": 0, "lowest_of_the_charges_tried_at_fermi_levels": "above 1.69 eV", "formation_energy_in_r2scan_ev": 11.13, "correction_included_in_hse06_ev": 0.4, "bonds_of_the_added_Cd": "O at 2.08, O at 2.11, O at 2.19, O at 2.33, O at 2.37 Å", "unpaired_electrons_tried_in_either_method": [0], "starts": {"HSE06": 2, "r²SCAN": 8}, "largest_force_ev_per_angstrom": 0.047, "relaxed_positions_of_atoms_that_moved_over_0.15_angstrom": {"Hf5": [4.34, 5.84, 6.16], "Hf6": [0.91, 1.89, 9.29], "Hf9": [4.16, 1.43, 3.58], "Hf10": [8.0, 4.77, 6.37], "Hf13": [7.35, 2.13, 4.71], "Hf14": [5.83, 3.38, 8.91], "Hf16": [10.13, 3.61, 4.1], "Hf18": [8.84, 4.35, 9.66], "Hf22": [1.21, 5.32, 5.7], "Hf23": [7.81, 4.5, 2.33], "Hf27": [1.84, -0.02, 0.93], "Hf28": [3.78, 2.49, 6.64], "Hf29": [4.47, 0.06, 9.45], "Hf30": [0.87, 1.42, 5.99], "Hf35": [8.89, 1.92, 7.65], "O36": [9.63, 5.07, 2.76], "O42": [3.79, 9.26, 9.31], "O43": [-0.04, -0.15, 1.82], "O45": [4.66, 7.13, 7.67], "O46": [5.26, 1.48, 5.49], "O47": [6.95, 5.11, 8.83], "O50": [0.48, 3.32, 5.51], "O51": [7.6, 2.51, 9.19], "O53": [3.01, 4.32, 5.63], "O54": [10.97, 1.31, 7.46], "O55": [6.66, 8.58, 6.76], "O56": [8.78, 3.53, 0.78], "O57": [6.61, 10.63, 8.54], "O58": [4.09, 3.27, 2.71], "O66": [7.27, 4.2, 4.41], "O70": [13.91, 1.13, 2.29], "O71": [8.52, 2.67, 3.07], "O73": [9.31, 3.94, 7.71], "O74": [4.74, 10.4, 3.2], "O77": [3.2, 5.63, 10.22], "O78": [8.64, 10.81, 3.25], "O80": [2.15, 1.72, 7.53], "O81": [4.72, 4.18, 7.38], "O83": [2.08, 4.72, 1.52], "O85": [4.79, 1.74, 8.27], "O87": [9.3, 2.42, 5.51], "O88": [2.71, 1.68, 5.05], "O91": [0.39, 10.9, 4.92], "O93": [1.06, 7.05, 0.28], "O96": [7.14, 2.96, 6.69], "O101": [-0.25, 2.4, 2.9], "O102": [7.84, 8.21, 9.59], "O103": [2.87, 0.94, 10.23], "O107": [6.45, 6.09, 6.11], "Cd108": [1.75, 2.94, 2.53]}}]}